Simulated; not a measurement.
{"formula": "RbBaPuCl6", "space_group": "P-31c", "property": "effective masses", "method": {"name": "r²SCAN+rVV10 without spin–orbit coupling or phonons, as the bare bands' conductivity masses, averaged over each edge's carriers at 300 K", "program": "The DFT code and BoltzTraP2 26.3.1"}, "notes": ["A carrier's mass is the harmonic mean over directions.", "The distance to the next band is the least at one k-point, among the states within 0.1 eV of the edge.", "The masses are averaged over magnetic domains.", "A density-of-states mass is that of one band with both spins which would hold as many carriers.", "The moments are held in their order, which a real crystal may have lost at 300 K. Another order, even of nearly the same energy, can halve or double a heavy mass.", "Values are capped at 50 mₑ. A heavier mass is only rough, and the interpolation's noise can make it far too light.", "In reality an actinide's 5f bands are much changed by spin–orbit coupling and by correlation, which are left out, so the figures for any edge that is made of them are only a rough guide.", "The remaining notes are on the crystal's structure and ground state.", "A partly filled 5f shell has several states in r²SCAN, and a calculation can end in one that is up to 0.1 eV per atom above the lowest, with another gap and another ranking of the magnetic orders.", "r²SCAN puts the filled 5f levels of plutonium too high and the empty ones too low, so the real gap may be much wider than r²SCAN's, as it was by 1.5 to 2 eV in our tests of three dioxides.", "With spin–orbit coupling a gap in r²SCAN+rVV10 is usually too narrow, so it needn't be nearer the real one than the gap without.", "r²SCAN+rVV10 can choose the wrong magnetic order, or give one to a crystal that really has none."], "caution": "Some of these results are doubtful; see the notes after them.", "structure": {"cell": {"a": 7.776, "c": 12.239}, "sites": [["Rb", "2b", 0, 0, 0], ["Ba", "2c", "1/3", "2/3", 0.25], ["Pu", "2d", "2/3", "1/3", 0.25], ["Cl", "12i", 0.0326, 0.3804, 0.6284]], "relaxed_in": "r²SCAN+rVV10", "starting_structure": "a calculated one from the Alexandria database"}, "values": {"electron_mass_mₑ": "over 50", "electron_masses_by_direction_mₑ": {"in the ab plane": "over 50", "along c": "over 50"}, "electron_density_of_states_mass_mₑ": 20, "effective_density_of_conduction_states_at_300_K_per_cm3": 2.2e+21, "conduction_bottom_at": "M", "distance_to_the_next_conduction_band_of_its_spin_eV": 0.0, "distance_to_the_conduction_bottom_of_the_other_spin_eV": 1.64, "hole_mass_mₑ": "over 50", "hole_masses_by_direction_mₑ": {"in the ab plane": "over 50", "along c": "over 50"}, "hole_density_of_states_mass_mₑ": 24, "effective_density_of_valence_states_at_300_K_per_cm3": 2.9e+21, "valence_top_at": "L", "distance_to_the_next_valence_band_of_its_spin_eV": 0.0, "distance_to_the_valence_top_of_the_other_spin_eV": 2.54}, "ground_state": {"method": "r²SCAN+rVV10", "program": "dft", "energy_above_hull_meV_per_atom": 101, "magnetic_order": "ferromagnetic", "kind_of_order_is_decided_in_this_method": false}, "notes_on_the_results": {"notes": ["Electrons, whose edge lies at M: 390 mₑ in the ab plane and 1400 along c, with a harmonic mean of 510. Their density-of-states mass, that of one band with both spins which would hold as many carriers as all their valleys do, is 19.8 mₑ. At the edge's own wavevector, the next band of its spin lies 0.01 eV higher. Among the states within 0.1 eV of the edge, that vertical distance falls to zero. The other spin's edge lies about 1.64 eV higher.", "The valence band comes within 0.02 eV of its top at M too.", "Holes, whose edge lies at L: 15000 mₑ in the ab plane and 8500 along c, with a harmonic mean of 12000. Their band comes within 0.02 eV of that edge at M, where the gap counts as direct. Their density-of-states mass, that of one band with both spins which would hold as many carriers as all their valleys do, is 23.5 mₑ. Two bands of one spin meet at the edge, to within 5 meV. The other spin's edge lies about 2.54 eV lower.", "HSE06 puts the conduction bottom at Γ, so the electrons' masses may differ from these.", "HSE06 puts the valence top at Γ, so the holes' masses may differ from these.", "The gap of these bands, 1.13 eV, is well under HSE06's, 3.70, so their edges may be other states than the real ones, or have other shapes.", "The interpolation failed our checks on a uniform k-mesh of 81 points, so these masses are from one of 256, with any finer points near the band edges.", "The remaining notes are on the crystal's structure and ground state.", "The ground state's moments on plutonium are the spins alone, without the orbital moments that spin–orbit coupling brings. The real moments on plutonium, and their order, may be quite different, or they may vanish.", "The magnetic order is undecided, since the lowest states are too close to rank with confidence. The spins lie 7.6 Å or more apart and hardly couple, so they would be paramagnetic at all but the lowest temperatures.", "A distortion to a lower symmetry strains the crystal by up to 0.4% and shifts atoms by up to 0.02 Å, which is averaged out in the structure that is given."], "on_the_method": {"known_error": "We have no test on magnets or on bands as narrow as its electrons' and holes', whose masses depend strongly on the functional, and whose real carriers often hop as small polarons."}}, "run_times": {"this_property": ["r²SCAN+rVV10 single point with band energies, 8 runs (18 atoms, 60 k-points, spin-polarised): from 1.7 min (bands at 40 k-points) to 7.6 min (bands at 320 k-points) on 16 vCPUs (Intel Xeon), summing to 34 min.", "BoltzTraP2, band interpolation and Boltzmann transport, 2 runs (18 atoms, 10 bands): 4 s (78 irreducible k-points) and 5 s (28 irreducible k-points) on 4 vCPUs.", "Together these used 9.2 vCPU-hours."]}}